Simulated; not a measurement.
{"formula": "C24H10F10Hg", "space_group": "P-1", "property": "band gap", "method": {"name": "HSE06, without phonons or spin–orbit coupling, but for the values that name the coupling", "program": "dft", "known_error": "In our tests on crystals of molecules or rare-gas atoms, HSE06's gap was 2 to 4.6 eV narrower than our G₀W₀'s and 3.8 narrower than one measured band gap, though 0.3 above one edge of absorption."}, "notes": ["The change that spin–orbit coupling makes to the gap is from HSE06 made self-consistent with it.", "Coordinates of k are in the reciprocal axes of the conventional cell."], "values": {"band_gap_eV": 4.18, "gap_type": "indirect", "valence_top_at": "zone-boundary point k = (0.5, −0.5, 0)", "conduction_bottom_at": "zone-boundary point k = (0.5, 0, −0.5)", "least_direct_gap_eV": 4.22, "least_direct_gap_at": "zone-boundary point k = (0.5, 0, −0.5)", "band_gap_with_spin_orbit_eV": 4.16, "least_direct_gap_with_spin_orbit_eV": 4.2}, "structure": {"cell": {"a": 6.04, "b": 7.669, "c": 10.748, "alpha": 90.86, "beta": 99.52, "gamma": 99.73}, "sites": [["Hg", "1a", 0, 0, 0], ["C", "2i", 0.0252, 0.2062, 0.7644], ["C", "2i", 0.042, 0.7023, 0.7548], ["C", "2i", 0.0393, 0.4622, 0.0611], ["C", "2i", 0.0476, 0.7302, 0.3525], ["C", "2i", 0.1152, 0.6368, 0.8714], ["C", "2i", 0.1202, 0.9001, 0.1704], ["C", "2i", 0.188, 0.3271, 0.2979], ["C", "2i", 0.2709, 0.4884, 0.1153], ["C", "2i", 0.2762, 0.774, 0.4059], ["C", "2i", 0.3442, 0.4222, 0.2318], ["C", "2i", 0.3467, 0.9406, 0.2261], ["C", "2i", 0.4272, 0.8805, 0.343], ["H", "2i", 0.1659, 0.7769, 0.7049], ["H", "2i", 0.2443, 0.2766, 0.389], ["H", "2i", 0.296, 0.6623, 0.9086], ["H", "2i", 0.3976, 0.5647, 0.0682], ["H", "2i", 0.5244, 0.4473, 0.2714], ["F", "2i", 0.0967, 0.3725, 0.5869], ["F", "2i", 0.2472, 0.2529, 0.8152], ["F", "2i", 0.3518, 0.7123, 0.5172], ["F", "2i", 0.353, 0.0774, 0.6037], ["F", "2i", 0.4971, 0.042, 0.1663]], "relaxed_in": "r²SCAN+rVV10", "starting_structure": "a measured one from the Crystallography Open Database"}, "ground_state": {"method": "r²SCAN+rVV10", "program": "dft", "energy_above_hull_meV_per_atom": 359, "band_gap_eV": 3.51, "band_gap_with_spin_orbit_eV": 3.5, "magnetic_order": "none"}, "notes_on_the_results": {"notes": ["The remaining notes are on the crystal's structure and ground state.", "Its volume ends 9% smaller than in the measured structure from which it began. The calculation leaves out thermal and zero-point expansion."]}, "run_times": {"this_property": ["HSE06 single point with band energies, 2 runs (45 atoms, 12 k-points): 33 s (bands at 2 k-points) and 52 s (bands at 7 k-points) on 16 vCPUs (Intel Xeon).", "HSE06+SOC single point with band energies (45 atoms, 12 k-points, bands at 2 k-points): 2.8 min on 32 vCPUs (Intel Xeon).", "Together these used 1.9 vCPU-hours."]}}